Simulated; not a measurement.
{"property": "XPS core-level shifts at a defect", "host": "zinc-blende GaAs", "formula": "GaAs", "space_group": "F-43m", "defect": "As on a site of Ga next to C on a site of As", "symbol": "As_Ga–C_As(+1)", "charge": 1, "series": ["Core-level shifts of C in zinc-blende GaAs", "Core-level shifts of the host's atoms around a guest on a site of As next to As on a site of Ga in zinc-blende GaAs"], "method": "Every value is calculated by DFT, and not measured, in the plane-wave PAW program VASP 6.6.1. The cell has 216 sites, on a lattice from r²SCAN in our DFT code, with one mean-value k-point, a cutoff of 410 eV, a finer grid for the density than usual and the PAW files As_GW, C and Ga_GW. The Ga that gets a hole has Ga_d_GW instead, whose d shell is in the valence, both with the hole and without, but not in the relaxation or the table of atoms. The start is the lowest state of this charge in an earlier search of many sites, shapes and spins, in r²SCAN and HSE06. Its relaxation is in the meta-GGA r²SCAN, as a closed shell. That state's bonds, charges and core levels are used to choose at most three atoms, within 5.5 Å of the defect. On that structure, r²SCAN, the screened hybrid HSE06 and the GGA PBEsol give each one's binding energy as the difference of two total energies (ΔSCF), without and with a whole core hole. Its electron leaves the cell, the valence electrons relax, and the atoms and the other core electrons are held. The hole has no spin, and there is no spin–orbit coupling. Such an energy holds a constant of the PAW file, so only its shift is given, from a reference in the same supercell. Our own code aligns each cell with the perfect one by its far atoms' core levels, and takes out the potential of a charged defect's images, as Kumagai and Oba's point charges (Phys. Rev. B 89, 195205) in the crystal's calculated static permittivity. Bader charges are from critic2, with the smooth valence density summed in the whole density's basins, so they can differ from all-electron ones. The warm-ups start from neutral atoms' density, which in a charged cell draws a harmless warning from VASP's mixer (BRMIX).", "definitions": "A positive shift is to a higher binding energy. It's that between two peaks of one sample, with one Fermi level, in the limit of few defects. A defect that moves the Fermi level also moves all the peaks together, which isn't counted. A charged defect's own potential is counted, with no screening by free carriers or by a nearby defect of the other sign. The initial-state part is from the Kohn–Sham core level in the ground state, and the screening part is the rest, which is negative where the electrons screen the hole better than at the reference. The final state is the one that an SCF with a closed shell reached, and there are no satellites, widths or intensities. Few atoms lie beside a dilute defect, so a shift doesn't show that its peak could be seen. A small v is a vacancy.", "lab_check": "This method missed its lab check, whose mark was a mean miss of 25%. On 36 shifts of a host's atom with one or two known bonds changed, r²SCAN's mean miss was 0.63 eV, or 56% of the measured shifts' mean size (59% in HSE06 and 52% in PBEsol). Of the 34 that were measured at 0.3 eV or more, it gave 33 the right sign and 1 almost no shift, but it gave the smaller shift of Si–H in silicon the wrong sign. All are lines of O, C, Si, Ge or As, so no metal's line was checked, and none was measured at a lone defect in a bulk crystal. They are of the same bond at a surface, at an interface or in a film, where its strain, screening and charge differ. Our shift was too large in 13 of the 14 where our defect was charged (mostly O–H), and too small in 15 of the 22 where it was neutral. On 6 shifts between two forms of a guest, mostly in heavily doped or implanted samples, r²SCAN's mean miss was 2.55 eV (89%), with every sign right. Most of that miss is from two shifts in SiO₂ between forms of opposite charge, which it made about 2.5 times too large.", "known_error": "In our tests in r²SCAN, a cell about twice as large moved 35 shifts at 16 charged defects by a mean 0.02 eV (1.5% of their mean size) and at most 0.08, and 12 shifts at 6 neutral ones by a mean 0.04 eV (6%) and at most 0.15, at a deep defect in silicon. A cutoff of 600 eV with harder PAW files for the light elements moved 20 shifts by a mean 0.01 eV (0.7%). Like atoms' core levels in the perfect cells differ by up to 0.04 eV, and mostly by under 0.01, so a shift of under 0.1 eV means little. Searching 61 defects again, with three times the random moves, found a lower state at 7 of their 183 stable charges (4%).", "notes": ["With one k-point, atoms that should be alike beside a deep defect in silicon can differ in their places and shifts, and the most shifted of them is the one given. This host's narrow gap probably gives it the same error.", "This PAW file for As freezes the shallow 3d shell that holds the hole, which can put its shifts off, above all beside O or F. "], "lines": [{"line": "C 1s", "atom": "C2", "which": "the defect's own C", "neighbours_in_r²SCAN": "1 As at 2.01 Å and 3 Ga at 2.12 Å", "Bader_charge_in_r²SCAN_e": -1.12, "against": "the line of C_As(-1) in the same crystal", "note": "With the hole the lowest empty level lies only 0.10 eV in PBEsol above the highest filled one, at this k-point, and the far atoms feel only part of the charge that they do of a hole in the perfect crystal (69% in PBEsol). So some charge may have fallen towards that hole, or another final state may lie close by, and this shift is less sure.", "shift_eV": {"r²SCAN": 1.31, "HSE06": 1.35, "PBEsol": 1.19}, "agreement_between_methods": "The three methods agree on the sign. They span 0.16 eV, or 12% of their mean size.", "parts_in_r²SCAN_eV": {"initial_state": 1.38, "screening": -0.07}, "alignment_and_images_included_in_r²SCAN_eV": 0.34, "reference_sites_in_r²SCAN": [{"neighbours": "4 Ga at 2.05 Å", "Bader_charge_e": -1.24}]}, {"line": "As 3d", "atom": "As1", "which": "part of the defect itself, on no site of As's own or sharing one", "neighbours_in_r²SCAN": "1 C at 2.01 Å and 3 As at 2.53 Å", "Bader_charge_in_r²SCAN_e": 0.35, "against": "the line of As in the perfect crystal", "note": "With the hole the lowest empty level lies only 0.04 eV in r²SCAN above the highest filled one, at this k-point, and the far atoms feel only part of the charge that they do of a hole in the perfect crystal (74% in r²SCAN). So some charge may have fallen towards that hole, or another final state may lie close by, and this shift is less sure.", "shift_eV": {"r²SCAN": 2.23, "HSE06": 2.31}, "no_value": {"PBEsol": "With the core hole, a level was partly filled."}, "agreement_between_methods": "The two methods agree on the sign. They span 0.08 eV, or 4% of their mean size.", "parts_in_r²SCAN_eV": {"initial_state": 2.45, "screening": -0.22}, "alignment_and_images_included_in_r²SCAN_eV": 0.14, "reference_sites_in_r²SCAN": [{"neighbours": "4 Ga at 2.45 Å", "Bader_charge_e": -0.67}]}, {"line": "Ga 2p", "atom": "Ga4", "which": "the Ga whose bonds the defect changes most, or one of several such, which is on or near a site of its own, 2.1 Å from the nearest part of the defect", "neighbours_in_r²SCAN": "1 C at 2.12 Å and 3 As at 2.50 to 2.52 Å", "Bader_charge_in_r²SCAN_e": 0.8, "against": "the line of Ga in the perfect crystal", "shift_eV": {"r²SCAN": 0.26, "HSE06": 0.27, "PBEsol": 0.24}, "agreement_between_methods": "The three methods agree on the sign. They span 0.03 eV, or 12% of their mean size.", "parts_in_r²SCAN_eV": {"initial_state": 0.2, "screening": 0.06}, "alignment_and_images_included_in_r²SCAN_eV": 0.14, "reference_sites_in_r²SCAN": [{"neighbours": "4 As at 2.45 Å", "Bader_charge_e": 0.67}]}], "structure_in_r²SCAN": {"shape": "One As lies 0.36 Å from a 4-fold site of Ga, with 1 C at 2.01 Å and 3 As at 2.53 Å. One C lies on a 4-fold site of As, with 1 As at 2.01 Å and 3 Ga at 2.12 Å. Those two atoms are 2.01 Å apart.", "largest_force_eV_per_Å": 0.03, "triplet_above_the_closed_shell_at_this_structure_and_k_point_eV": 0.83, "references": {"C_As(-1)": "One C lies on a 4-fold site of As, with 4 Ga at 2.05 Å."}, "primitive_cell_Å": ["2.8340 -2.8341 0.0000", "-2.8340 0.0000 -2.8340", "2.8340 2.8341 0.0000"], "supercell_matrix": [[3, 6, 3], [3, 0, 3], [3, 0, -3]], "nearest_image_Å": 17}, "run_times": ["r²SCAN relaxation in VASP, with core levels and a triplet's single point, 2 runs (216 atoms): 997 to 2,116 s each on 16 vCPUs (AMD EPYC).", "r²SCAN relaxation of the perfect cell in VASP, with core levels (216 atoms): 655 s on 16 vCPUs (AMD EPYC).", "r²SCAN single point in VASP, and its Bader charges in critic2, 3 runs (216 atoms): 688 to 976 s each on 16 vCPUs (AMD EPYC).", "r²SCAN single points without a core hole and with each, in VASP, from a semilocal warm-up, 5 runs (216 atoms): 730 to 1,886 s each on 16 vCPUs (AMD EPYC).", "HSE06 single point without a core hole, in VASP, from a semilocal warm-up, 5 runs (216 atoms): 1,531 to 2,547 s each on 16 vCPUs (AMD EPYC, Intel Xeon).", "HSE06 single point with a core hole, in VASP, from a semilocal warm-up, 6 runs (216 atoms): 1,613 to 3,213 s each on 16 vCPUs (AMD EPYC, Intel Xeon).", "PBEsol single points without a core hole and with each, in VASP, from a semilocal warm-up, 5 runs (216 atoms): 462 to 1,161 s each on 16 vCPUs (AMD EPYC).", "PBEsol single point without a core hole, in VASP, from a semilocal warm-up (216 atoms): 140 s on 16 vCPUs (Intel Xeon)."]}